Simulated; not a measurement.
{"formula": "Pt2FeGa", "space_group": "P4/mmm", "property": "magnetocrystalline anisotropy and orbital moments", "method": {"name": "r²SCAN with spin–orbit coupling, in the projected form, by second variation, summed by tetrahedra", "program": "dft", "known_error": "On 20 ferromagnetic metals in our tests, given their measured structures and orders, it had the measured easy direction for 16 and the anisotropy constant within a factor of two for 10, but another order can reverse its sign. r²SCAN has no unique form for spins that can tilt. On 60 random magnets with small cells, in the DFT code but with smearing, older PAW data and coarser k-meshes, the spin–orbit part in its multicollinear form, which we trust less, differed from the projected form's by a median of 21%, and had the other sign for 6. In the projected form, second variation came within 10% of self-consistent runs for 56 of the 58 of those that had both."}, "notes": ["With so heavy an element, second variation can be a third off a self-consistent result.", "The anisotropy is for 0 K, and includes the dipolar energy. We haven't tested the orbital moments against measurements.", "The remaining notes are on the crystal's structure and ground state.", "r²SCAN puts the magnetic metals Cr, Fe and Co too low in energy beside many of their compounds, so one that has been made can seem unstable, most of all where that element is among its competing phases.", "r²SCAN can give a metal moments that are too large, or that the real one lacks, and can choose the wrong order."], "values": {"anisotropy_constant_MJ_per_m3": 6.6, "anisotropy_energy_meV_per_magnetic_atom": 2.4, "easy_axis": "c", "direction_is_clear_of_the_k_point_error": true, "orbital_moments_μB": {"spins along c": {"Fe": 0.057}, "spins along a": {"Fe": 0.02}}}, "structure": {"cell": {"a": 3.937, "c": 3.687}, "sites": [["Pt", "2e", 0, 0.5, 0.5], ["Fe", "1a", 0, 0, 0], ["Ga", "1c", 0.5, 0.5, 0]], "relaxed_in": "r²SCAN", "starting_structure": "a calculated one from the Open Quantum Materials Database"}, "ground_state": {"method": "r²SCAN", "program": "dft", "energy_above_hull_meV_per_atom": 69, "magnetic_order": "antiferromagnetic"}, "notes_on_the_results": {"notes": ["In the calculated order, spins are parallel out to 3.69 Å, and opposed in all of the Fe–Fe pairs at 3.94 Å and in all at 5.39 Å. The real crystal's pattern can be another.", "Spin–orbit coupling is added to the collinear state by second variation. In r²SCAN the spin moments within atomic spheres are Fe ±3.19 μB.", "The easy axis is c. Spins at right angles to it, along a, cost 2.35 meV per magnetic atom more, so K = 6.60 MJ/m³, to within about 0.24 from the k-points and how they are summed.", "In meV per magnetic atom, the energy along a less that along c is made of +2.22 from spin–orbit coupling in second variation with smearing, +0.10 from removing the smearing and +0.04 from the dipolar fields between the atoms (without a sample's shape). Half the change in each element's spin–orbit energy is Pt +1.35, Fe +0.72, Ga −0.02. That splits what two elements cause together equally between them, and would add up to the first part if second order were exact.", "Orbital moments are means over a site's atoms, projected on orthogonalised (Löwdin) atomic orbitals, in second variation, and positive where parallel to the atom's spin.", "The dipolar part is summed over the spin density of the run without spin–orbit coupling. It leaves out each atom's field on itself, taking an atom to be all the points that lie nearest to it.", "In its projected form, r²SCAN sees the spin density only along the direction that is being tested, so a tilt of the spins away from that direction has no exchange field.", "The finest k-mesh has 3,456 points. The directions' energies are summed on it by tetrahedra, which have no smearing but converge more slowly with the k-mesh. The density, the spin and orbital moments and the elements' shares have a Gaussian smearing of 0.1 eV. The PAW data and the cutoff, of 627 eV, are the defaults of the DFT code."]}, "run_times": {"this_property": ["r²SCAN single point (8 atoms, 432 k-points, spin-polarised): 37 s on 4 vCPUs (Intel Xeon).", "NumPy and SciPy, dipolar sum over the spin density: 6 s on 4 vCPUs (Intel Xeon).", "r²SCAN single point with force-theorem magnetic anisotropy, continued from the converged state (8 atoms, 432 k-points, 3,456-point k-mesh for the non-self-consistent bands, spin-polarised): 5.0 min on 4 vCPUs (Intel Xeon).", "Together these used 23 vCPU-minutes."]}}